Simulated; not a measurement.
{"formula": "Cs2Gd6N2Te7", "space_group": "C2/m", "property": "altermagnetism and spin splitting", "method": {"name": "r²SCAN+rVV10", "program": "dft", "known_error": "Its classing of a given order agreed with a second analysis for all 137 antiferromagnets in our tests, so it is as sure as the calculated order and structure."}, "notes": ["These values belong to the calculated collinear order, which may well not be the real one, and another order would have others.", "The values leave out spin–orbit coupling.", "The remaining notes are on the crystal's structure and ground state.", "Without spin–orbit coupling, a narrow gap in r²SCAN+rVV10 of a compound of Sb, Te, Hg or Tl can be too wide as well as too narrow.", "With spin–orbit coupling a gap in r²SCAN+rVV10 is usually too narrow, so it needn't be nearer the real one than the gap without.", "r²SCAN+rVV10 can choose the wrong magnetic order, or give one to a crystal that really has none."], "caution": "The crystal's structure or ground state is in some doubt; see the notes after the results.", "values": {"is_altermagnet": false, "largest_spin_moment_within_a_sphere_μB": 6.91}, "structure": {"cell": {"a": 23.981, "b": 4.238, "c": 11.444, "beta": 103.71}, "sites": [["Cs", "4i", 0.0663, 0, 0.6974], ["Gd", "4i", 0.1648, 0, 0.391], ["Gd", "4i", 0.2158, 0, 0.13], ["Gd", "4i", 0.4098, 0, 0.8629], ["N", "4i", 0.1377, 0, 0.1956], ["Te", "2a", 0, 0, 0], ["Te", "4i", 0.2405, 0, 0.6623], ["Te", "4i", 0.3367, 0, 0.0584], ["Te", "4i", 0.4254, 0, 0.5952]], "relaxed_in": "r²SCAN+rVV10", "starting_structure": "a calculated one from the Open Quantum Materials Database"}, "ground_state": {"method": "r²SCAN+rVV10", "program": "dft", "energy_above_hull_meV_per_atom": 0, "magnetic_order": "antiferromagnetic", "kind_of_order_is_decided_in_this_method": false}, "notes_on_the_results": {"notes": ["In the calculated order, spins are parallel out to 4.24 Å, and opposed in all of the Gd2–Gd2 pairs at 4.28 Å and in all of the Gd3–Gd3 pairs at 4.70 Å. An element's sites are numbered as they come in the structure. The real crystal's pattern can be another.", "It isn't an altermagnet, since an inversion takes one spin's atoms to the other's, which makes the two spins' bands the same at every k-point. None of the orders that were searched is one.", "The remaining notes are on the crystal's structure and ground state.", "The magnetic order is undecided, since the lowest states are too close to rank with confidence.", "The gap depends on the order: in r²SCAN+rVV10 and on the same k-points, another state, with a net moment of 14.0 μB per formula unit, has a gap that is 0.11 eV narrower."]}}